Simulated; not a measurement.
{"material": "amorphous Co₆₂P₂₅B₁₃", "nominal_atomic_percent": {"B": 13.0, "Co": 62.0, "P": 25.0}, "how_its_cells_were_made": "The learned potential PET-OMat-S 1.0 cooled 4 melts of about 100 atoms (starting temperature 2300 to 2500 K) at 64 to 69 K/ps, with its pressure corrected to DFT's, to 45% of their starting temperature, and then to 300 K in a few ps. VASP, in r²SCAN at one k-point, with collinear spin from a ferromagnetic start, then relaxed each glass's atoms and volume at 0 K. So fast a quench leaves more disorder than a real glass has, and the composition may really crystallise or unmix.", "cell": "Number 3 of 4. One cell's values scatter about the glass's.", "atoms_in_the_cell": {"B": 13, "Co": 62, "P": 25}, "structure": {"method": "A learned potential's quench, relaxed in r²SCAN by VASP.", "cubic_cell_side_angstrom": 10.159, "positions_angstrom": {"B": [[4.21, 9.71, 9.07], [1.12, 1.68, 9.72], [0.07, 2.56, 6.08], [5.43, 9.68, 7.7], [5.2, 0.33, 3.72], [0.23, 9.16, 1.13], [0.71, 0.76, 1.07], [2.81, 8.59, 2.73], [9.03, 3.69, 5.16], [7.77, 8.07, 5.74], [2.43, 9.44, 9.06], [0.36, 3.13, 4.32], [6.72, 8.96, 0.49]], "Co": [[4.73, 6.11, 7.77], [7.1, 4.07, 4.9], [1.59, 7.27, 5.27], [8.65, 5.73, 0.85], [8.52, 8.35, 1.39], [2.95, 6.67, 2.96], [6.04, 0.47, 9.43], [4.63, 3.09, 10.12], [4.47, 8.44, 4.06], [1.97, 5.78, 7.5], [4.64, 8.74, 0.66], [3.79, 2.49, 4.93], [6.93, 1.37, 4.39], [6.71, 6.7, 4.53], [0.83, 0.68, 6.22], [8.14, 2.43, 2.44], [0.55, 7.93, 2.81], [6.45, 6.97, 1.01], [9.32, 1.55, 4.54], [4.15, 6.34, 5.24], [6.2, 8.17, 8.87], [10.09, 1.94, 8.1], [4.93, 4.19, 6.35], [4.72, 5.15, 1.39], [2.07, 8.47, 0.82], [3.08, 5.27, 9.67], [1.08, 5.43, 1.39], [9.61, 8.64, 5.98], [2.4, 1.89, 1.02], [5.61, 8.07, 6.38], [2.84, 0.02, 4.7], [8.13, 2.45, 6.57], [6.36, 9.05, 2.54], [5.1, 0.44, 5.81], [8.27, 9.66, 9.41], [2.2, 3.23, 7.04], [3.86, 0.09, 2.37], [7.12, 5.8, 8.76], [7.36, 9.79, 7.05], [8.39, 8.66, 3.86], [8.59, 4.97, 6.78], [9.26, 6.53, 4.75], [0.7, 4.69, 5.52], [6.93, 4.99, 2.51], [4.16, 2.85, 2.41], [9.36, 0.22, 2.52], [2.88, 1.26, 8.81], [0.64, 9.99, 9.48], [1.54, 10.11, 2.6], [3.28, 7.69, 8.95], [5.93, 1.23, 1.95], [9.83, 6.02, 8.79], [1.03, 3.64, 9.77], [1.18, 8.18, 7.79], [6.27, 3.18, 8.3], [9.29, 1.73, 0.31], [4.84, 4.61, 3.85], [0.46, 2.31, 2.52], [8.52, 3.82, 9.23], [9.41, 4.52, 3.25], [3.49, 9.54, 7.25], [2.14, 3.99, 3.46]], "P": [[9.66, 9.81, 7.7], [6.53, 9.33, 4.79], [6.47, 5.77, 6.54], [7.87, 1.66, 8.63], [0.97, 5.9, 3.57], [5.99, 2.36, 6.13], [2.97, 4.51, 5.38], [9.56, 3.78, 1.13], [6.17, 3.03, 3.11], [5.19, 6.65, 2.9], [4.29, 0.98, 0.45], [2.52, 1.75, 3.31], [2.93, 1.26, 6.5], [3.93, 3.88, 8.23], [0.22, 4.08, 7.75], [10.05, 6.68, 6.76], [8.31, 6.7, 2.79], [8.33, 7.46, 9.52], [7.72, 0.45, 1.19], [1.43, 6.76, 9.78], [4.84, 6.56, 9.85], [6.63, 4.48, 0.3], [0.41, 9.75, 4.4], [2.78, 4.05, 1.23], [3.26, 7.53, 6.74]]}}, "density": {"method": "The volume that VASP's r²SCAN gave after the learned potential's quench.", "known_error": "Against 31 measured amorphous metals it was 3% high on average, and its root-mean-square error in a change was 9%.", "g_per_cm3": 7.24}}